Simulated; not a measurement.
{"formula": "GeSi3", "space_group": "P-4m2", "property": "a dopant's or impurity's charge states, levels and formation energy", "of": {"defect": "interstitial Fe"}, "series": ["Guests between the atoms in GeSi3 (P-4m2)", "Fe between the atoms in different crystals"], "results": {"r²SCAN": {"method": {"name": "r²SCAN supercell at one k-point, searched from several starting structures in PBEsol, corrected for its size, and set against HSE06's band edges, with the energies of the states that are stable or nearly so from a larger supercell of 96 atoms at four k-points", "program": "VASP 6.6.1 for the supercells and the alignment of the band edges, and our DFT code for the host's permittivities, gap in HSE06 and competing phases, with our own scripts for the search, the relaxations and the size correction", "known_error": "As it's run here, against 10 measured levels of interstitials (all in Si or Ge), this method was 0.08 eV off on average, or 7% of the gap (18% at worst), where guessing mid-gap is 27% off. Any that it didn't find in the gap (2) count as at its edge. That passed our mark. For impurities of all sorts it missed our pass mark in Ge, since it lacked over a fifth of the levels and it often mistook the change from one guest to another: 29 levels were 24% of the gap off on average, and mostly too high. The tests of the method as it's run here weren't blind: the calculation, and our rules for which values count, were refined after results on those cases had been seen, though nothing was fitted to them. Formation energies were checked only for 8 interstitial 3d metals in Si, and were 0.43 eV (16%) from measured ones on average, and mostly too low.", "formation_energies": "They are VASP's, all lowered by 0.01 eV, which is our DFT code's difference from it on single points at a charge of 0, each with its own elements. That is because VASP's PAW files here are lighter."}, "values": {"host_band_gap_in_HSE06_eV": 0.92, "stable_charges": [1, 0], "further_charges_may_be_stable": true, "transition_levels": [{"charges": "+1/0", "above_valence_band_eV": 0.32, "below_conduction_band_eV": 0.6}], "formation_energy_with_fermi_level_at_valence_band_top_eV": {"+2": 2.61, "+1": 2.19, "0": 2.52, "-1": 3.89}, "formation_energy_with_fermi_level_in_mid_gap_eV": 2.52, "growth_for_these_energies": {"favours_the_defect": "most", "chemical_potentials_from_elements_at_0_K_eV": {"Fe": -0.84}, "in_equilibrium_with": ["the phases into which the crystal would decompose, in its place", "elemental Si", "solid FeSi₂ from the Materials Project"]}, "unpaired_electrons": {"+1": 3, "0": 2}, "capture_of_a_carrier": {"check_of_the_relaxation_energy": {"method": "r²SCAN in VASP, on its own structures, corrected for each cell's size", "in_the_first_supercell_at_one_k_point_eV": 0.13, "in_96_atoms_with_four_k_points_eV": 0.15}, "charge_before": 1, "captures": "electron", "zero_phonon_line_eV": 0.6, "relaxation_energy_eV": 0.13, "mean_phonon_energy_meV": null, "huang_rhys_factor": null, "classical_barrier_to_nonradiative_capture_eV": null, "emission_peak_if_radiative_eV": 0.47, "emission_width_at_300_K_eV": 0.2}}, "bader_charges": {"method": "Bader's partition of r²SCAN's density in our DFT code, on VASP's structures and spins, in units of e. They are usually much smaller than formal charges.", "doubt": "For this defect, or for many in silicon, our DFT code warned of the partition, or left some electrons in basins without a nucleus. So all these charges may be far off.", "by_the_cell's_charge": {"+1": {"guest": 0.42, "nearest_neighbours": [{"element": "Ge", "count": 4, "mean_charge": -0.41, "in_the_perfect_crystal": -0.38}, {"element": "Si", "count": 6, "mean_charge": -0.01, "in_the_perfect_crystal": 0.13}]}, "0": {"guest": 0.22, "nearest_neighbours": [{"element": "Ge", "count": 2, "mean_charge": -0.44, "in_the_perfect_crystal": -0.38}, {"element": "Si", "count": 8, "mean_charge": 0.04, "in_the_perfect_crystal": 0.11}]}}}, "second_code": {"method": "Our DFT code repeated the stable states in r²SCAN as single points on VASP's structures and spins, with its own PAW files and its own energies of the elements. It then searched each for a lower electronic state, with the spin free and the atoms held. The structures, the band edges, any change in a larger supercell and any hydrogen-like estimate are taken from the first calculation, so those aren't checked.", "levels_above_valence_band": {"(+1/0)": {"VASP_eV": 0.32, "dft_eV": 0.32, "difference_as_percent_of_the_gap": 0.1}}, "formation_energy_from_the_elements_in_mid_gap": {"VASP_eV": 1.68, "dft_eV": 1.67, "difference_as_percent": -0.8}, "search_by_charge": {"+1": "It found no state more than 0.05 eV lower.", "0": "It found no state more than 0.05 eV lower."}}}, "HSE06": {"method": {"name": "HSE06 supercell at one k-point, with the atoms relaxed from where r²SCAN left them after a search in PBEsol, and corrected for its size, with r²SCAN's changes of energy in a larger supercell of 96 atoms at four k-points", "program": "Our DFT code, after the semilocal runs in VASP 6.6.1, with our own scripts for the search, the relaxations and the size correction", "known_error": "As it's run here, against 9 measured levels of interstitials (all in Si or Ge), this method was 0.13 eV off on average, or 12% of the gap (28% at worst), where guessing mid-gap is 26% off. Any that it didn't find in the gap (2) count as at its edge. That missed our pass mark, since it lacked over a fifth of the levels. It gave no value for 1 more. For impurities of all sorts it missed our pass mark in Ge, since it lacked over a fifth of the levels and it often mistook the change from one guest to another: 30 levels were 24% of the gap off on average, and mostly too high. The tests of the method as it's run here weren't blind: the calculation, and our rules for which values count, were refined after results on those cases had been seen, though nothing was fitted to them."}, "values": {"host_band_gap_eV": 0.91, "stable_charges": [1, 0], "transition_levels": [{"charges": "+1/0", "above_valence_band_eV": 0.67, "below_conduction_band_eV": 0.24}], "capture_of_a_carrier": {"charge_before": 0, "captures": "hole", "zero_phonon_line_eV": 0.67, "relaxation_energy_eV": 0.13, "mean_phonon_energy_meV": null, "huang_rhys_factor": null, "classical_barrier_to_nonradiative_capture_eV": null, "emission_peak_if_radiative_eV": 0.54, "emission_width_at_300_K_eV": 0.21}}}, "DD-RSH-CAM": {"method": {"name": "DD-RSH-CAM supercell at one k-point, with the atoms relaxed from where r²SCAN left them after a search in PBEsol, and corrected for its size, with r²SCAN's changes of energy in a larger supercell of 96 atoms at four k-points", "program": "Our DFT code, after the semilocal runs in VASP 6.6.1, with our own scripts for the search, the relaxations and the size correction", "known_error": "As it's run here, against 9 measured levels of interstitials (all in Si or Ge), this method was 0.23 eV off on average, or 20% of the gap (54% at worst), and mostly too high, where guessing mid-gap is 26% off. Any that it didn't find in the gap (2) count as at its edge. That missed our pass mark, since it lacked over a fifth of the levels. It gave no value for 1 more. For impurities of all sorts it missed our pass mark in Ge, since it lacked over a fifth of the levels and it often mistook the change from one guest to another: 30 levels were 23% of the gap off on average, and mostly too high. The tests of the method as it's run here weren't blind: the calculation, and our rules for which values count, were refined after results on those cases had been seen, though nothing was fitted to them."}, "values": {"host_band_gap_eV": 0.86, "stable_charges": [2, 1, 0], "further_charges_may_be_stable": true, "transition_levels": [{"charges": "+2/+1", "above_valence_band_eV": 0.17, "below_conduction_band_eV": 0.7}, {"charges": "+1/0", "above_valence_band_eV": null, "below_conduction_band_eV": null}], "capture_of_a_carrier": {"charge_before": 2, "captures": "electron", "zero_phonon_line_eV": 0.7, "relaxation_energy_eV": 0.08, "mean_phonon_energy_meV": 33, "huang_rhys_factor": 2.3, "classical_barrier_to_nonradiative_capture_eV": 1.25, "emission_peak_if_radiative_eV": 0.62, "emission_width_at_300_K_eV": 0.16}}}}, "agreement": "The functionals r²SCAN, HSE06 and DD-RSH-CAM agree that this defect can turn positive (a donor level), but not on its charges: in r²SCAN and HSE06 it is stable at a charge of +1 and 0; in DD-RSH-CAM at +2, +1 and 0. A level counts here however deep it is, and needn't dope the crystal. Further charges may be stable in r²SCAN and DD-RSH-CAM. The one level that can be compared is (+1/0): r²SCAN and HSE06 put it 35% and 74% of the way up their gaps, and differ by 39% of the gap. Levels that aren't settled in DD-RSH-CAM are left out of this comparison, and may differ more. These results aren't independent: the hybrids start from r²SCAN's structures and spins, or from each other's, and try no other charge, and r²SCAN takes HSE06's band edges.", "formation_energy_from_the_elements_in_mid_gap": {"about": "The guest comes from its element at 0 K, and any atom that it replaces returns to its own, so no compound limits their chemical potentials. The Fermi level is in the middle of HSE06's gap, and each method has its own lowest charge there. The elements have r²SCAN's structures and magnetic orders in each method, but for weak moments and moves worth under 0.05 eV, and any change that r²SCAN found in a larger supercell is added in each. Unless it's noted otherwise, the r²SCAN and rev-vdW-DF2 values are VASP's, shifted by our DFT code's difference from it on single points in r²SCAN. The HSE06 value comes from the same code and supercells as its levels, with no dispersion forces. The rev-vdW-DF2 value comes from single points in VASP on r²SCAN's structures and spins, at each charge within 0.5 eV of the lowest in r²SCAN. HSE06's and rev-vdW-DF2's formation energies haven't been checked against measurements. The charge in mid-gap is 0 in r²SCAN, +1 in HSE06, 0 in rev-vdW-DF2. HSE06's value rests on elemental Fe, and a hybrid is poorly suited to a magnetic metal.", "r²SCAN": {"program": "VASP, shifted towards our DFT code", "charge": 0, "energy_eV": 1.67}, "HSE06": {"program": "our DFT code", "charge": 1, "energy_eV": 1.49, "by_charge_with_fermi_level_at_valence_band_top_eV": {"+1": 1.03, "0": 1.71}}, "rev-vdW-DF2": {"program": "VASP, shifted towards our DFT code", "charge": 0, "energy_eV": 1.62}, "agreement": {"on_the_sign": "they agree", "spread_eV": 0.18, "spread_as_percent_of_the_mean_size": 11}}, "explaining_quantities": {"about": "These are for the first supercell, and the charges that came out stable, except those whose energy is only an estimate. Each functional relaxes from the last one's structure, and stops once it's predicted to gain under 8 meV more (16 in r²SCAN, after its first step), so distances may be a few hundredths of an Å off its own minimum, or still the last one's. One k-point can split bonds that should be equal, by as much as 6% for a soft centre in a narrow gap, and so a splitting of that size doesn't show a real distortion. A guest's move off its site may be false too. Orbitals are Kohn–Sham ones at the supercell's one k-point, which misses the band edges, and count from that functional's own valence-band top with no correction for the cell's charge, so they aren't transition levels. The nearest atoms needn't all be bonded.", "host_band_edges_on_r²SCAN's_structure_with_the_mean_potentials_aligned": {"r²SCAN": {"valence_band_top_eV": 0.0, "conduction_band_bottom_eV": 0.57}, "HSE06": {"valence_band_top_eV": -0.23, "conduction_band_bottom_eV": 0.69}}, "host_static_permittivity_in_r²SCAN_principal_values": [12.4, 12.4, 12.4], "r²SCAN": {"moments_and_shares": "within VASP's atomic spheres", "by_charge": {"+1": {"nearest_atoms_Å": {"Si": [2.43, 2.43, 2.44, 2.44, 2.67, 2.83], "Ge": [2.77, 2.79, 2.79, 2.79]}, "largest_move_of_a_host_atom_Å": 0.08, "the_cell's_moment_μB": 3, "moment_on_the_guest_μB": 2.55, "highest_filled_orbital": {"eV": -0.22, "percent_on_the_guest": 64}, "lowest_empty_orbital": {"eV": 0.45, "percent_on_the_guest": 65}}, "0": {"nearest_atoms_Å": {"Si": [2.36, 2.4, 2.4, 2.41, 2.72, 2.74, 2.74, 2.76], "Ge": [2.78, 2.81]}, "largest_move_of_a_host_atom_Å": 0.05, "the_cell's_moment_μB": 2, "moment_on_the_guest_μB": 2.05, "highest_filled_orbital": {"eV": 0.16, "percent_on_the_guest": 59}, "lowest_empty_orbital": {"eV": 0.95, "percent_on_the_guest": 21}}}}, "HSE06": {"moments_and_shares": "Hirshfeld's and Voronoi's, in our DFT code", "by_charge": {"+1": {"nearest_atoms_Å": {"Si": [2.45, 2.45, 2.46, 2.47, 2.67, 2.83], "Ge": [2.77, 2.78, 2.79, 2.8]}, "largest_move_of_a_host_atom_Å": 0.11, "the_cell's_moment_μB": 3, "moment_on_the_guest_μB": 2.68, "highest_filled_orbital": {"eV": -0.28, "percent_on_the_guest": 2}, "lowest_empty_orbital": {"eV": 1.25, "percent_on_the_guest": 17}}, "0": {"no_atom_moved_in_this_functional": true, "nearest_atoms_Å": {"Si": [2.36, 2.4, 2.4, 2.41, 2.72, 2.74, 2.74, 2.76], "Ge": [2.78, 2.81]}, "largest_move_of_a_host_atom_Å": 0.05, "the_cell's_moment_μB": 2, "moment_on_the_guest_μB": 2.17, "highest_filled_orbital": {"eV": 0.15, "percent_on_the_guest": 35}, "lowest_empty_orbital": {"eV": 1.36, "percent_on_the_guest": 7}}}}, "DD-RSH-CAM": {"moments_and_shares": "Hirshfeld's and Voronoi's, in our DFT code", "by_charge": {"+2": {"nearest_atoms_Å": {"Si": [2.5, 2.5, 2.51, 2.52, 2.75, 2.85], "Ge": [2.78, 2.78, 2.79, 2.81]}, "largest_move_of_a_host_atom_Å": 0.12, "the_cell's_moment_μB": 4, "moment_on_the_guest_μB": 3.52, "highest_filled_orbital": {"eV": -0.35, "percent_on_the_guest": 1}, "lowest_empty_orbital": {"eV": 1.01, "percent_on_the_guest": 17}}, "+1": {"nearest_atoms_Å": {"Si": [2.46, 2.47, 2.47, 2.52, 2.71, 2.84], "Ge": [2.76, 2.77, 2.81, 2.82]}, "largest_move_of_a_host_atom_Å": 0.15, "the_cell's_moment_μB": 3, "moment_on_the_guest_μB": 2.99, "highest_filled_orbital": {"eV": -0.22, "percent_on_the_guest": 19}, "lowest_empty_orbital": {"eV": 1.28, "percent_on_the_guest": 6}}}}}, "structure": {"host": {"relaxed_in": "r²SCAN", "relaxed_by": "our DFT code", "cell": {"a": 3.886, "c": 5.493}, "sites": [["Ge", "1a", 0, 0, 0], ["Si", "1c", 0.5, 0.5, 0.5], ["Si", "2g", 0, 0.5, 0.2549]], "starting_structure": "an ordered model of a disordered alloy, made by putting other elements into a structure from the Materials Project or the Crystallography Open Database and relaxing it with the learned potential PET-OMat"}, "defect_in_r²SCAN": {"supercell_vectors_Å": [[-3.886, -7.771, -5.493], [3.886, -7.771, 5.493], [-7.771, 3.886, 5.493]], "the_16_nearest_atoms_from_the_guest_by_charge_Å": {"+1": [["Si", -1.94, -0.01, 1.46], ["Si", 0.0, -2.02, -1.36], ["Si", 1.95, 0.0, 1.46], ["Si", 0.01, 2.02, -1.37], ["Si", 0.0, 0.0, -2.67], ["Ge", -1.95, 1.97, 0.04], ["Ge", 1.97, 1.97, 0.04], ["Ge", -1.96, -1.99, 0.05], ["Ge", 1.97, -1.98, 0.04], ["Si", 0.01, -0.01, 2.83], ["Si", -1.94, 0.0, -4.03], ["Si", 1.95, 0.0, -4.03], ["Si", -3.89, 1.94, -1.36], ["Si", -3.89, -1.94, -1.37], ["Si", 3.91, 1.94, -1.37], ["Si", 3.91, -1.93, -1.37]], "0": [["Si", 1.94, 0.01, 1.35], ["Si", -0.02, -1.95, -1.4], ["Si", -1.97, 0.01, 1.36], ["Si", -0.02, 1.96, -1.4], ["Si", 1.92, -1.93, -0.01], ["Si", 1.92, 1.95, -0.02], ["Si", -1.95, -1.93, 0.0], ["Si", -1.95, 1.96, 0.0], ["Ge", -0.01, 0.01, 2.78], ["Ge", -0.02, 0.0, -2.81], ["Si", 1.91, -3.87, 1.32], ["Si", 3.86, -1.92, -1.36], ["Si", 1.91, 3.89, 1.32], ["Si", -1.95, -3.87, 1.34], ["Si", 3.87, 1.95, -1.37], ["Si", -3.89, -1.92, -1.36]]}}}, "notes": {"on all the methods": ["Charges from +4 to −4 were calculated, in a supercell of 48 atoms whose images lie 10.3 Å apart. There, at one mean-value k-point, away from Γ, VASP relaxed 109 defect structures with PBEsol, and then, with r²SCAN, the best at each charge that the defect held. A relaxation stops, often at its first step in the second functional, once it is predicted to gain under 4 meV more in the first or 8 meV in the second (16 after its first step), and that gain is counted. One that runs out of steps may have up to 50 meV left. The size correction (after Kumagai and Oba) uses a static permittivity of 12.4. Of the structures in PBEsol, 48 began from random places, at charges of +2, +1, 0 and −1. Where PBEsol left other forms near the best there, the lowest few were relaxed in r²SCAN too. Last, six in PBEsol began from the best structure of a nearby charge. That stage, with its finds carried to nearby charges, lowered the first supercell's own state by 0.06 eV at 0. Since the first supercell's size can decide between close structures, one more of them, at a charge of +1, was relaxed in r²SCAN in a larger one too. No clearly lower state came of that. Afterwards the best structure was relaxed again in r²SCAN with another net moment: 3 μB at −1 and 2 μB at −2. Such starting structures were picked by the spins that a hybrid or a second code had found in a first pass, by close d orbitals, or by the next charge's new spin. That gave a lower state, in the first supercell by 0.07 eV at −1 (from 1 to 3 μB) and 0.45 eV at −2 (from 0 to 2 μB).", "Only its likeliest places and some random ones were calculated, so a lower one may have been missed.", "A guest that takes a host atom's site, and leaves that atom between the others, can count as this defect too, but the search often misses such forms. The values aren't compared with those of the two as separate defects, which may cost less.", "Only the nearest neighbours are listed, so longer bonds may be left out.", "Every value leaves out spin–orbit coupling, which in r²SCAN narrows the host's gap by 0.04 eV (7%).", "The host was relaxed with its symmetry kept. On a coarser k-mesh that both codes took, VASP's gap with the supercell's PAW files differs from our DFT code's in HSE06 by +0.010 eV (+1.1%), and in DD-RSH-CAM by +0.031 eV (+3.5%).", "DD-RSH-CAM's share of exact exchange comes from the electronic permittivity in r²SCAN, and wasn't made self-consistent. Fitted to the screening in the random-phase approximation on r²SCAN's bands, its inverse range is 1.23 Å⁻¹.", "The search can still miss a lower structure. In 91 settled defects of a random sample, twelve further random starting structures at each charge that they held lowered the least energy at some Fermi level by over 0.1 eV in 11, in r²SCAN's first supercell. The median of those falls was 0.4 eV (17% of the gap), and the largest 1.9 eV. Counting unstable charges too, 27 of 424 states fell by over 0.1 eV. This record's values include no such further random structures.", "At a charge of 0, the stage with random starts replaced the search's earlier state, for a gain of under 0.5 eV. That earlier state didn't go on to any larger supercell or hybrid, where it could be the lower. ", "To scale any error here, 0.1 eV is 11% of this crystal's gap in HSE06. The tests and other runs of ours that the methods' notes cite mostly used earlier builds of the programs."], "on r²SCAN": ["Aligned by the mean electrostatic potential, HSE06's valence-band top lies 0.23 eV below r²SCAN's, and its conduction-band bottom 0.12 eV above r²SCAN's, whose gap is 0.57 eV with the supercell's settings. Unless it is said below, a deep level stays put while those edges move, so its depth changes by that edge's shift.", "With r²SCAN, VASP also relaxed the states that are stable or nearly so in a larger supercell, of 96 atoms whose images lie 13.5 Å apart, and corrected them likewise. That changed their energies by +0.03 eV at +1 and +0.01 eV at 0. In that cell they and the perfect crystal were last relaxed with four k-points in place of one, which by itself changed their energies by up to 0.03 eV. The results include those changes, while the structures and the relaxation that follows a capture are the first cell's. Any other charge takes the change of the nearest one that was repeated. Counting from the valence-band top, the first cell alone gave (+1/0) at 0.34 eV.", "No negative state was found to be stable in the gap (though the crossing (0/−1) lies only 0.46 eV inside the conduction band).", "At a charge of +1, with three unpaired electrons and 91% of the atoms' spin on one Fe, it has 6 Si at 2.43 to 2.83 Å and 4 Ge at 2.79 Å. At a charge of 0, with two unpaired electrons and 91% of the atoms' spin on one Fe, it has 8 Si at 2.36 to 2.76 Å and 2 Ge at 2.78 to 2.81 Å.", "These energies put the crystal 8 meV per atom above its competing phases of other formulas, which is within the functional's error, so it is taken as level with them, which narrows the chemical potentials' range or fixes them. From its element at 0 K, whatever else that would form, it costs 0.84 eV less.", "At a charge of +1 the defect can capture an electron from the conduction-band bottom, which frees 0.60 eV. The atoms then rearrange, by 28.2 amu^½ Å in mass-weighted distance, and give 0.13 eV to phonons, so the emission peaks at 0.47 eV. An atom moves by 1.5 Å or more, even to the nearest copy of the final structure. Any error in HSE06's gap passes into these energies. One pair of parabolas doesn't describe so long a move, so the phonons' energy, the Huang–Rhys factor and the barrier can't be trusted. This isn't the light of a transition within Fe's own d or f shells, which wasn't calculated. In our tests of an earlier version of this method in GaN, emission peaks were 0.15 to 0.9 eV too low, or 4 to 26% of its gap.", "Where Fe has a partly filled d or f shell, its levels are less sure, since r²SCAN misplaces such a shell. At a charge of +2 a state with two unpaired electrons lay lowest in PBEsol, but had some of its charge in a band. So the one that was kept, with four unpaired electrons, may be an excited state, and that charge more stable than it seems. At a charge of +3 a state with three unpaired electrons lay lowest in PBEsol, but had some of its charge in a band. So the one that was kept, with five unpaired electrons, may be an excited state, and that charge more stable than it seems.", "With the Fermi level at the valence-band top, the formation energy is 5.60 eV at a charge of −2, 7.99 eV at −3 and 10.23 eV at −4. By these runs those charges are never stable, and in a larger cell the defect may not keep them.", "No formation energy is given at a charge of +4 or +3, where the spin that lay lowest in PBEsol had some of its charge in a band, so that the one that was kept may be an excited state.", "At a charge of +2 and −1, where it isn't stable, the last carriers may be the band's own, which only so small a cell holds near the defect.", "The chemical potentials rest on energies at 0 K in r²SCAN, by our DFT code, of the elements, the host and any competing phases, each relaxed within its symmetry and searched for lower magnetic states in small cells. Those phases were picked from lists of known and predicted crystals by earlier calculations and learned potentials' estimates, so one may have been missed. Unmeasured cells that seem to be only the host with a little of the guest weren't counted."], "on HSE06": ["Our DFT code then relaxed the perfect cell and 14 of the defect's structures in HSE06, on the same lattice. The perfect cell's atoms hardly moved. The valence-band top and the gap of 0.91 eV are HSE06's by our DFT code for the crystal's own cell, whose atoms were relaxed likewise, but on a k-mesh and with its symmetry kept. That narrowed the gap by 0.01 eV.", "At each structure's end our DFT code searched for a lower electronic state, with the net spin free. The atoms were held in that search, so it can miss a state that is lower only once they have moved. For the states that count it found none more than 0.03 eV lower.", "With r²SCAN, VASP also relaxed the states that are stable or nearly so in a larger supercell, of 96 atoms whose images lie 13.5 Å apart, and corrected them likewise. That changed their energies by +0.03 eV at +1 and +0.01 eV at 0. In that cell they and the perfect crystal were last relaxed with four k-points in place of one, which by itself changed their energies by up to 0.03 eV. HSE06 wasn't run in that cell, and its energies at those charges are given the same changes. Any other charge takes the change of the nearest one that was repeated.", "As the Fermi level rises through the gap, the defect's charge goes from +1 to 0. (+1/0) lies 0.67 eV above the valence-band top and 0.24 eV below the conduction-band bottom. No negative state was found to be stable in the gap (though the crossing (0/−1) lies only 0.42 eV inside the conduction band).", "Counting from the valence-band top, the study from r²SCAN's energies, in HSE06's gap of 0.92 eV on r²SCAN's structure, has (+1/0) at 0.32 eV.", "At a charge of +1, with three unpaired electrons and 89% of the atoms' spin on one Fe, it has 6 Si at 2.45 to 2.83 Å and 4 Ge at 2.77 to 2.80 Å. At a charge of 0, with two unpaired electrons and 89% of the atoms' spin on one Fe, it has 8 Si at 2.36 to 2.76 Å and 2 Ge at 2.78 to 2.81 Å.", "In HSE06 some of the charge is in a band at a charge of +4, +3, −3 and −4, so those are left out.", "The defect's own relaxation in HSE06 gained 0.03 eV at +2, 0.02 eV at +1, 0.00 eV at 0, 0.01 eV at −1 and 0.02 eV at −2.", "At a charge of 0 the defect can capture a hole from the valence-band top, which frees 0.67 eV. The atoms then rearrange, by 28.2 amu^½ Å in mass-weighted distance, and give 0.13 eV to phonons, so the emission peaks at 0.54 eV. An atom moves by 1.5 Å or more, even to the nearest copy of the final structure. Any error in HSE06's gap passes into these energies. One pair of parabolas doesn't describe so long a move, so the phonons' energy, the Huang–Rhys factor and the barrier can't be trusted. This isn't the light of a transition within Fe's own d or f shells, which wasn't calculated. This hybrid's light, as it's calculated here, wasn't checked against measurement. This capture's relaxation rests on one k-point in the first supercell, and has no usable check on more. ", "Where Fe has a partly filled d or f shell, its levels are less sure, since its starting structures and spins come from semilocal functionals, and a hybrid too can misplace such a shell."], "on DD-RSH-CAM": ["Our DFT code then relaxed the perfect cell and 14 of the defect's structures in DD-RSH-CAM, on the same lattice. The perfect cell's atoms hardly moved. The valence-band top and the gap of 0.86 eV are DD-RSH-CAM's by our DFT code for the crystal's own cell, whose atoms were relaxed likewise, but on a k-mesh and with its symmetry kept. That narrowed the gap by 0.03 eV. DD-RSH-CAM's share of exact exchange falls from 100% at short range to 8% at long range, which is the inverse of the crystal's electronic permittivity, and is half way between at 0.4 Å.", "At each structure's end our DFT code searched for a lower electronic state, with the net spin free. The atoms were held in that search, so it can miss a state that is lower only once they have moved. For the states that count it found none more than 0.03 eV lower.", "With r²SCAN, VASP also relaxed the states that are stable or nearly so in a larger supercell, of 96 atoms whose images lie 13.5 Å apart, and corrected them likewise. That changed their energies by +0.03 eV at +1 and +0.01 eV at 0. In that cell they and the perfect crystal were last relaxed with four k-points in place of one, which by itself changed their energies by up to 0.03 eV. DD-RSH-CAM wasn't run in that cell, and its energies at those charges are given the same changes. Any other charge takes the change of the nearest one that was repeated.", "As the Fermi level rises through the gap, the defect's charge goes from +2 to +1, then 0. (+2/+1) lies 0.17 eV above the valence-band top and 0.70 eV below the conduction-band bottom. (+1/0) isn't settled: at a charge of 0, a further electron may well be held like the one before it, but this method can't show by how much. It isn't known whether the defect can turn negative.", "Counting from the valence-band top, the study from r²SCAN's energies, in HSE06's gap of 0.9 eV, has (+1/0) at 0.32 eV. That puts (+1/0) 0.60 eV below HSE06's conduction-band bottom.", "At a charge of +2, with four unpaired electrons and 88% of the atoms' spin on one Fe, it has 6 Si at 2.50 to 2.85 Å and 4 Ge at 2.78 to 2.81 Å. At a charge of +1, with three unpaired electrons and 95% of the atoms' spin on one Fe, it has 6 Si at 2.46 to 2.84 Å and 4 Ge at 2.76 to 2.82 Å.", "In DD-RSH-CAM some of the charge is in a band at a charge of +4, +3, −2, −3 and −4, so those are left out.", "The defect's own relaxation in DD-RSH-CAM gained 0.13 eV at +2, 0.07 eV at +1, 0.13 eV at 0 and 0.13 eV at −1.", "At a charge of +2 the defect can capture an electron from the conduction-band bottom, which frees 0.70 eV. The atoms then move, by 1.0 amu^½ Å in mass-weighted distance, and give 0.08 eV to phonons, so the emission peaks at 0.62 eV. By the forces that set off that motion, the phonons' mean energy is 33 meV, and so the Huang–Rhys factor is 2.3. That makes the band 0.12 eV wide at half its height in the cold, and 0.16 eV at 300 K. The two states' parabolas cross 1.3 eV up, which is the classical barrier to capture without light. Any error in DD-RSH-CAM's gap passes into these energies. Stiff modes rule the phonons' mean energy, so the Huang–Rhys factor is a lower bound. This isn't the light of a transition within Fe's own d or f shells, which wasn't calculated. This hybrid's light, as it's calculated here, wasn't checked against measurement. This capture's relaxation rests on one k-point in the first supercell, and has no usable check on more. ", "Where Fe has a partly filled d or f shell, its levels are less sure, since its starting structures and spins come from semilocal functionals, and a hybrid too can misplace such a shell. That near the valence-band top, and at so high a charge, (+2/+1) may not lie in the gap at all, given the error of the correction for the cell's size.", "These further numbers aren't settled. By DD-RSH-CAM's own states, at +4, +3, +2, +1, 0, −1, −2, −3 and −4, (+1/0) lies 0.10 eV inside the conduction band. The energy of so spread an electron depends on the cell. At its one k-point, the perfect crystal's lowest empty level lies 0.57 eV above the conduction-band bottom, and the electron gains up to 0.16 eV by exchange with itself."]}, "run_times": ["HSE06 single point, with a search for lower states, in our DFT code, 2 runs (48 to 49 atoms): 99 to 378 s each on 8 vCPUs (AMD EPYC).", "HSE06 relaxation, with a search for lower states, in our DFT code, 16 runs (48 to 49 atoms): 67 to 1,297 s each on 8 vCPUs (AMD EPYC, Intel Xeon).", "HSE06 band edges of the host in our DFT code, 2 runs (4 atoms): 6 s each on 16 vCPUs (AMD EPYC).", "HSE06 relaxation of the host's own cell in our DFT code (4 atoms): 11 s on 8 vCPUs (Intel Xeon).", "DD-RSH-CAM single point, with a search for lower states, in our DFT code, 2 runs (48 to 49 atoms): 122 to 1,141 s each on 8 vCPUs (AMD EPYC).", "DD-RSH-CAM relaxation, with a search for lower states, in our DFT code, 15 runs (48 to 49 atoms): 116 to 4,211 s each on 8 vCPUs (AMD EPYC, Intel Xeon).", "DD-RSH-CAM band edges of the host in our DFT code, 2 runs (4 atoms): 6 to 7 s each on 16 vCPUs (AMD EPYC).", "DD-RSH-CAM relaxation of the host's own cell in our DFT code (4 atoms): 11 s on 8 vCPUs (AMD EPYC).", "HSE06 single point of a reference in our DFT code (1 atoms): 43 s on 8 vCPUs (AMD EPYC).", "r²SCAN single point, with a search for lower states, in our DFT code, 3 runs (48 to 49 atoms): 46 to 110 s each on 8 vCPUs (AMD EPYC, Intel Xeon).", "r²SCAN single point of a reference in our DFT code (1 atoms): 4 s on 8 vCPUs (AMD EPYC)."]}